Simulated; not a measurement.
{"formula": "Ag3Au6In", "space_group": "P2_1/m", "property": "relaxed structure and formation energy", "method": {"name": "r²SCAN", "program": "dft", "known_error": "On alloys and other crystals with few anions or none in our tests, it missed measured formation enthalpies by 0.05 eV per atom and volumes by 1.5% on average. Its competing phases and elements may have used any of our builds. Put on one zero, their energies agreed within 0.13 meV per atom in nine of ten, but about one magnetic run in fifty ended in another state."}, "notes": ["A learned potential took the relaxation's first steps, and DFT finished it. No distortion of lower symmetry was looked for, except any that an order of spins or orbitals brings, so the crystal may be unstable against one.", "The values with spin–orbit coupling rest on a further run, with no atom moved. All the others leave it out.", "The hull is built from a list of measured and predicted phases of these elements, in the same method. Most of those were relaxed by a learned potential and then loosely by DFT, which in a few left the potential's cell as it was.", "In our tests the cohesive energies of 22 transition metals missed by 0.4 eV per atom on average, and a compound carries its elements' errors in proportion.", "The states at the Fermi level are averaged over about 0.1 eV.", "A label such as Ag1 counts that element's sites, in the structure's order.", "The formation energy is relative to fcc Ag, fcc Au and tetragonal In.", "Our list of phases has no other structure of this formula, so none was compared."], "values": {"formation_energy_eV_per_atom": -0.089, "energy_above_hull_meV_per_atom": 23, "cohesive_energy_eV_per_atom": 3.24, "band_gap_eV": 0.0, "states_at_fermi_level_per_eV_per_atom": 0.27, "unenhanced_sommerfeld_coefficient_mJ_per_K2_per_mol_of_atoms": 0.63, "density_g_per_cm3": 15.06, "volume_Å3_per_atom": 17.86, "magnetic_order": "none", "formation_energy_with_spin_orbit_eV_per_atom": -0.086, "band_gap_with_spin_orbit_eV": 0.0, "states_at_fermi_level_with_spin_orbit_per_eV_per_atom": 0.28, "dimensions_of_bonding": 3, "is_polar": false, "nearest_neighbours_Å": {"Au–In": 2.83, "Au–Au": 2.85, "Ag–Au": 2.87}, "neighbours": {"Ag1 and Ag3": "8 Au at 2.87 to 2.96 Å and 4 Ag at 2.89 to 2.96 Å [cuboctahedron]", "Ag2": "10 Au at 2.88 to 2.99 Å and 2 Ag at 2.89 Å [cuboctahedron]", "Au1": "5 Ag at 2.87 to 2.97 Å, 1 In at 2.90 Å and 6 Au (2 at 2.91, 2 at 2.95 and 2 at 2.99 Å) [cuboctahedron]", "Au2": "3 In (2 at 2.92 and 1 at 2.94 Å), 5 Au (2 at 2.94, 2 at 2.99 and 1 at 3.05 Å) and 4 Ag (1 at 2.94, 2 at 2.95 and 1 at 2.96 Å) [cuboctahedron]", "Au3": "1 In at 2.83 Å, 7 Au at 2.85 to 2.99 Å and 4 Ag (2 at 2.90, 1 at 2.92 and 1 at 2.99 Å) [cuboctahedron]", "Au4": "8 Au at 2.85 to 3.05 Å, 2 In at 2.89 Å and 2 Ag at 2.91 Å [cuboctahedron]", "Au5": "4 Ag (1 at 2.89, 2 at 2.90 and 1 at 2.93 Å), 3 In (2 at 2.91 and 1 at 3.17 Å) and 5 Au (2 at 2.94, 1 at 2.97 and 2 at 2.99 Å) [cuboctahedron]", "Au6": "7 Ag at 2.88 to 2.95 Å and 5 Au (2 at 2.88, 1 at 2.89 and 2 at 2.91 Å) [cuboctahedron]", "In": "10 Au at 2.83 to 3.17 Å and 2 In at 3.23 Å [cuboctahedron]"}, "lowest_mixture_of_other_formulas": [{"formula": "Ag2Au3", "space_group": "P4/m", "share_of_atoms": 0.667, "formation_energy_eV_per_atom": -0.071, "structure_is_from": "OQMD"}, {"formula": "AuIn", "space_group": "Cmcm", "share_of_atoms": 0.2, "formation_energy_eV_per_atom": -0.28, "structure_is_from": "our own calculations"}, {"formula": "AgAu3", "space_group": "Pm-3m", "share_of_atoms": 0.133, "formation_energy_eV_per_atom": -0.06, "structure_is_from": "the Materials Project"}], "energy_above_that_mixture_meV_per_atom": 23}, "structure": {"cell": {"a": 9.296, "b": 4.145, "c": 9.274, "beta": 91.12}, "sites": [["Ag", "2e", 0.0517, 0.25, 0.3993], ["Ag", "2e", 0.2488, 0.25, 0.0075], ["Ag", "2e", 0.8455, 0.25, 0.7982], ["Au", "2e", 0.138, 0.25, 0.7052], ["Au", "2e", 0.3553, 0.25, 0.3083], ["Au", "2e", 0.5506, 0.25, 0.9015], ["Au", "2e", 0.6598, 0.25, 0.1908], ["Au", "2e", 0.7541, 0.25, 0.4981], ["Au", "2e", 0.9537, 0.25, 0.0965], ["In", "2e", 0.4358, 0.25, 0.616]], "relaxed_in": "r²SCAN", "before_relaxation": {"source": "a calculated one from the Alexandria database", "space_group": "P2_1/m", "cell": {"a": 9.195, "b": 4.274, "c": 9.383, "beta": 92.19}, "sites": [["Ag", "2e", 0.0504, 0.25, 0.3997], ["Ag", "2e", 0.2485, 0.25, 0.0042], ["Ag", "2e", 0.8473, 0.25, 0.7997], ["Au", "2e", 0.1415, 0.25, 0.7029], ["Au", "2e", 0.3525, 0.25, 0.3041], ["Au", "2e", 0.5502, 0.25, 0.9025], ["Au", "2e", 0.6575, 0.25, 0.1945], ["Au", "2e", 0.7505, 0.25, 0.5015], ["Au", "2e", 0.9523, 0.25, 0.0976], ["In", "2e", 0.4402, 0.25, 0.6132]]}}, "notes_on_the_results": {"notes": ["The relaxed crystal is itself among the listed phases, one from Alexandria.", "No lower state came from starting with parallel spins."]}, "run_times": {"relaxation_and_ground_state": ["The learned potential PET-MAD, first guess at the structure, which DFT may not use (20 atoms): 10 s on 4 vCPUs (AMD EPYC).", "r²SCAN single point (20 atoms, 24 k-points, spin-polarised): 45 s on 4 vCPUs (Intel Xeon).", "r²SCAN single point, 4 runs (20 atoms): from 5 s (90 k-points, light settings) to 27 s (252 k-points) on 16 vCPUs, summing to 82 s.", "r²SCAN relaxation, 2 runs (20 atoms): 31 s (252 k-points, 6 steps) and 43 s (108 k-points, 7 steps) on 16 vCPUs.", "r²SCAN single point with band energies (20 atoms, 126 k-points, bands at 192 k-points): 23 s on 16 vCPUs (AMD EPYC).", "r²SCAN single point with density of states (20 atoms, 72 k-points, 576-point k-mesh for the density of states): 55 s on 16 vCPUs (Intel Xeon).", "r²SCAN+SOC single point with density of states (20 atoms, 72 k-points, 576-point k-mesh for the density of states): 3.6 min on 16 vCPUs (Intel Xeon).", "Together these used 2.1 vCPU-hours."]}}